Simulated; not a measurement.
{"title": "Mn dissolved in Mo₃Si", "series": ["Guests in Mo₃Si, between the sites", "Guests in Mo₃Si, on the Mo site", "Guests in Mo₃Si, on the Si site", "Mn in silicides, between the sites", "Mn in silicides, on a metal's site", "Mn in silicides, on a non-metal's site"], "method": "Plane-wave PAW DFT in our DFT code, in a neutral periodic cell of the ideal crystal, of fixed size, at 0 K, with no zero-point energy or spin–orbit coupling. The learned potential PET-MAD-S 1.6 proposed starting structures, and gives none of the values. r²SCAN relaxed them with quicker settings: a 2×2×2 k-mesh, a smearing of 0.2 eV, coarser grids, larger cores for a host's late metals, and plane waves that fade out around 390 eV. r²SCAN's energies are single points at those structures, on a 5×5×5 mesh (interpolated from a coarser one) with that cutoff at 510 eV and a search for lower electronic and magnetic states, and are extrapolated from a smearing of 0.1 eV to none. PBEsol, RPBE and optB86b-vdW gave single points on the coarse mesh, with spin only where r²SCAN has moments and with those structures stretched to each one's own lattice, and take r²SCAN's correction for the mesh.", "definitions": "A solution energy is that of putting one guest atom in the crystal, and is positive where that costs energy. The guest comes from face-centred cubic Mn (not the measured α phase), begun antiferromagnetic, whose atoms' moments, in μB, are 3.7 in r²SCAN, 0.8 in PBEsol, 2.1 in RPBE and 1.3 in optB86b-vdW. A removed host atom goes to a reservoir at either of two limits. Each is where the host meets that pure element (body-centred cubic Mo; diamond-cubic Si) or, if that comes first, where the other element's vacancies cost nothing. Each method has its own limits, which are named as in r²SCAN. These are outer bounds, which ignore antisites, the host's other compounds and any that the guest would form. A relaxation volume is by how much the defect would swell a free crystal, from the cell's pressure. The strain energy is roughly what that swelling would take off the solution energy, and hasn't been taken off. A route's highest saddle includes the making of any vacancy, and so is its activation energy in equilibrium, along its easiest direction. Routes and sites that aren't listed aren't compared, and may be lower.", "known_errors": "These solution energies haven't been checked against measurements. Interstitials' barriers in compounds haven't been checked against measurements. In compounds, activation energies were on average 51% off the measured ones, and 9 of 10 were too high. That misses our mark for the values. In tests, a final mesh 1.6 times as dense moved 9 solution energies by 0.03 eV on average (0.9% of their size, and 0.06 eV at most). Cells of twice the size moved 15 solution energies by 0.05 eV on average (1.4% of their size, and 0.19 eV at most). VASP in our DFT code's place moved 9 solution energies by 0.01 eV on average (0.3% of their size, and 0.03 eV at most).", "doubts": ["Some of these results are doubtful; see the notes after them."], "host": {"name": "Mo₃Si", "structure": "Cr₃Si type (A15)", "space_group": "Pm-3n (223)", "r²SCAN lattice constants, Å": [4.884, 4.884, 4.884], "r²SCAN bulk modulus, GPa": 264, "supercell": "128 sites, at least 13.81 Å from their images", "formation energy, eV per atom": {"r²SCAN": -0.33, "PBEsol": -0.37, "RPBE": -0.31, "optB86b-vdW": -0.31}, "r²SCAN mean Bader charges, e": {"Mo": 0.2, "Si": -0.62}, "r²SCAN chemical potentials, in eV from the pure elements'": {"Mo-rich": {"Mo": 0.0, "Si": -1.32}, "Si-rich": {"Mo": -0.44, "Si": 0.0}}}, "sites": {"on the Mo site": {"solution energy, eV": {"against pure Mo": {"r²SCAN": 0.59, "PBEsol": 0.53, "RPBE": 0.47, "optB86b-vdW": 0.5}, "Mo-rich": {"r²SCAN": 0.59, "PBEsol": 0.53, "RPBE": 0.47, "optB86b-vdW": 0.5}, "Si-rich": {"r²SCAN": 0.15, "PBEsol": 0.03, "RPBE": 0.07, "optB86b-vdW": 0.09}}, "agreement": "r²SCAN, PBEsol, RPBE and optB86b-vdW put its value against pure Mo from 0.47 to 0.59 eV, a spread of 20% of r²SCAN's value.", "in r²SCAN": {"guest's nearest atoms' distances, Å": {"Mo": [2.43, 2.44, 2.98, 2.98, 2.98, 2.98, 2.99, 2.99, 2.99, 2.99], "Si": [2.69, 2.69, 2.69, 2.7]}, "guest's Bader charge, e": 0.39, "guest's Bader volume, Å³": 11.1, "guest's moment, μB": 2.75, "relaxation volume, Å³": -2.3, "guest's moment in the other methods, μB": {"PBEsol": 0.43, "RPBE": 1.78, "optB86b-vdW": 1.1}, "those distances in the perfect crystal, Å": {"Mo": [2.44, 2.44, 2.99, 2.99, 2.99, 2.99, 2.99, 2.99, 2.99, 2.99], "Si": [2.73, 2.73, 2.73, 2.73]}, "guest's distance from the site, Å": 0.01, "largest move of a host atom, Å": 0.04, "strain energy of the fixed cell, eV": 0.0, "atoms around the guest (x y z from it, Å)": "Mo -2.43 0.00 0.00; Mo 2.44 0.00 0.00; Si -1.20 0.00 2.41; Si -1.20 0.00 -2.41; Si 1.21 -2.41 0.00; Si 1.21 2.41 0.00; Mo -1.22 -2.43 1.22; Mo -1.22 -2.43 -1.22; Mo -1.22 2.44 1.22; Mo -1.22 2.44 -1.22; Mo 1.23 -1.22 2.43; Mo 1.23 1.22 2.43; Mo 1.23 1.22 -2.43; Mo 1.23 -1.22 -2.43"}}, "on the Si site": {"solution energy, eV": {"against pure Si": {"r²SCAN": 1.4, "PBEsol": 1.81, "RPBE": 1.4, "optB86b-vdW": 1.52}, "Mo-rich": {"r²SCAN": 0.08, "PBEsol": 0.33, "RPBE": 0.18, "optB86b-vdW": 0.3}, "Si-rich": {"r²SCAN": 1.4, "PBEsol": 1.81, "RPBE": 1.4, "optB86b-vdW": 1.52}}, "agreement": "r²SCAN, PBEsol, RPBE and optB86b-vdW put its value against pure Si from 1.40 to 1.81 eV, a spread of 29% of r²SCAN's value.", "in r²SCAN": {"guest's nearest atoms' distances, Å": {"Mo": [2.75, 2.75, 2.75, 2.75, 2.75, 2.75, 2.75, 2.75, 2.75, 2.75, 2.75, 2.75]}, "guest's Bader charge, e": 0.19, "guest's Bader volume, Å³": 11.6, "guest's moment, μB": 3.28, "relaxation volume, Å³": 2.3, "those distances in the perfect crystal, Å": {"Mo": [2.73, 2.73, 2.73, 2.73, 2.73, 2.73, 2.73, 2.73, 2.73, 2.73, 2.73, 2.73]}, "guest's distance from the site, Å": 0.0, "largest move of a host atom, Å": 0.02, "strain energy of the fixed cell, eV": 0.0, "atoms around the guest (x y z from it, Å)": "Mo 1.23 0.00 2.46; Mo -1.23 0.00 2.46; Mo 1.23 0.00 -2.46; Mo -1.23 0.00 -2.46; Mo 2.46 -1.22 0.00; Mo 2.46 1.22 0.00; Mo -2.46 -1.22 0.00; Mo -2.46 1.22 0.00; Mo 0.00 2.46 -1.23; Mo 0.00 -2.46 1.23; Mo 0.00 2.46 1.23; Mo 0.00 -2.46 -1.23"}}, "added, as an interstitial": {"solution energy, eV": {"r²SCAN": 5.51, "PBEsol": 5.0, "RPBE": 4.8, "optB86b-vdW": 4.77}, "agreement": "r²SCAN, PBEsol, RPBE and optB86b-vdW put it from 4.77 to 5.51 eV, a spread of 13% of r²SCAN's value.", "in r²SCAN": {"form": "The guest lies off the sites, 1.72 Å from the nearest.", "guest's nearest atoms' distances, Å": {"Mo": [2.18, 2.18, 2.18], "Si": [2.27, 2.27]}, "guest's Bader charge, e": -0.37, "guest's Bader volume, Å³": 11.0, "guest's moment, μB": 0.0, "relaxation volume, Å³": 17.3, "atoms around the guest (x y z from it, Å)": "Mo -1.54 -1.54 0.00; Mo 1.54 0.00 1.54; Mo 0.00 1.54 -1.54; Si 1.32 -1.31 -1.32; Si -1.31 1.32 1.32; Mo -1.21 -1.21 2.41; Mo -1.21 -1.21 -2.42; Mo 1.21 -2.41 1.22; Mo -2.41 1.21 -1.22; Mo 1.22 2.42 1.21; Mo 2.42 1.22 -1.21", "strain energy of the fixed cell, eV": 0.13}}}, "compared": {"Mo-rich": {"lowest of these sites": {"r²SCAN": "Si site", "PBEsol": "Si site", "RPBE": "Si site", "optB86b-vdW": "Si site"}, "each route's highest saddle over the guest on its lowest site, eV": {"as an interstitial": {"r²SCAN": 6.38, "PBEsol": 5.62, "RPBE": 5.54, "optB86b-vdW": 5.42}, "by Mo vacancies": {"r²SCAN": 5.28, "PBEsol": 4.86, "RPBE": 4.54, "optB86b-vdW": 4.57}}, "lowest of these routes": {"r²SCAN": "by Mo vacancies", "PBEsol": "by Mo vacancies", "RPBE": "by Mo vacancies", "optB86b-vdW": "by Mo vacancies"}}, "Si-rich": {"lowest of these sites": {"r²SCAN": "Mo site", "PBEsol": "Mo site", "RPBE": "Mo site", "optB86b-vdW": "Mo site"}, "each route's highest saddle over the guest on its lowest site, eV": {"as an interstitial": {"r²SCAN": 6.31, "PBEsol": 5.92, "RPBE": 5.65, "optB86b-vdW": 5.62}, "by Mo vacancies": {"r²SCAN": 4.33, "PBEsol": 4.17, "RPBE": 3.83, "optB86b-vdW": 3.96}}, "lowest of these routes": {"r²SCAN": "by Mo vacancies", "PBEsol": "by Mo vacancies", "RPBE": "by Mo vacancies", "optB86b-vdW": "by Mo vacancies"}}}, "notes_on_the_results": {"doubts": ["The route by Mo vacancies has doubts, which its own record lists."]}, "run_times": ["r²SCAN relaxation of the perfect supercell, in our DFT code (128 atoms): 153 s on 16 vCPUs (Intel Xeon).", "r²SCAN single points at the full cutoff, on the fine mesh with a search for lower electronic states, and on the coarse mesh, in our DFT code, 5 runs (128 to 129 atoms): 36 to 43 s each on one H100.", "single points in PBEsol, RPBE, optB86b-vdW, in our DFT code, 4 runs (128 to 129 atoms): 14 to 56 s each on one H100.", "relaxations of a reference crystal or molecule in each functional, in our DFT code, 8 runs (1 to 8 atoms): 6 to 33 s each on 8 vCPUs (AMD EPYC).", "a search for single sites' forms with the learned potential PET-MAD-S 1.6, which only proposes structures, 2 runs (128 atoms): 107 to 123 s each on 4 vCPUs (AMD EPYC).", "r²SCAN relaxations of one site, in our DFT code, 2 runs (128 atoms): 457 to 545 s each on 8 vCPUs (AMD EPYC 9755, Intel Xeon 6975P-C).", "a search for forms and paths with the learned potential PET-MAD-S 1.6, which only proposes structures (129 atoms): 1,041 s on 8 vCPUs (AMD EPYC).", "a stretch of the search for the lowest path, which is many r²SCAN relaxations and elastic bands, in our DFT code (129 atoms): 307 s on one H100."]}